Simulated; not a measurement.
{"formula": "PaIBr6", "space_group": "C2/m", "property": "electric field gradients and quadrupole couplings", "method": {"name": "r²SCAN+rVV10", "program": "dft", "known_error": "In our tests on 74 crystals, 83 quadrupole couplings of various elements lay typically 10% from the measured ones, and within 25% four times in five, though small ones can be far off."}, "notes": ["The gradients are for atoms at rest. Vzz is the tensor's principal value of largest size. A coupling is the size of eQVzz/h, for the isotope's tabulated quadrupole moment Q (Stone, IAEA, INDC(NDS)-0833, 2021). A site's number counts its element's sites in the structure's order. The gradients are calculated with harder PAW data than usual, which can change the gradients at elements other than Pa by about a tenth.", "Spin–orbit coupling is left out, which can move the gradients at and beside Pa and I. In our tests it moved some heavy elements' by next to nothing, and Bi's in Bi₂Se₃ by over half.", "The remaining notes are on the crystal's structure and ground state.", "Few compounds of Pa have been made, so a missing competing phase is likelier than usual.", "Where empty 5f levels set the gap, that in r²SCAN+rVV10 can be far narrower than a hybrid functional's, and we haven't tested it against measurement.", "With spin–orbit coupling a gap in r²SCAN+rVV10 is usually too narrow, so it needn't be nearer the real one than the gap without."], "caution": "Some of these results are doubtful; see the notes after them.", "structure": {"cell": {"a": 6.973, "b": 11.358, "c": 8.564, "beta": 110.77}, "sites": [["Pa", "2a", 0, 0, 0], ["I", "2d", 0, 0.5, 0.5], ["Br", "4i", 0.4329, 0, 0.1689], ["Br", "8j", 0.0459, 0.1639, 0.7938]], "relaxed_in": "r²SCAN+rVV10", "starting_structure": "a calculated one from the Alexandria database"}, "values": {"sites": {"Pa": {"Vzz_1e21_V_per_m2": 26.9, "asymmetry": 0.02, "Vzz_axis": "towards a neighbouring Br"}, "I": {"Vzz_1e21_V_per_m2": 187, "asymmetry": 0.01, "isotope": "127I", "quadrupole_coupling_size_MHz": 3104, "highest_NQR_line_MHz": 931}, "Br1": {"Vzz_1e21_V_per_m2": 37.5, "asymmetry": 0.58, "isotope": "79Br", "quadrupole_coupling_size_MHz": 280, "highest_NQR_line_MHz": 147}, "Br2": {"Vzz_1e21_V_per_m2": -7.6, "asymmetry": 0.98, "isotope": "79Br", "quadrupole_coupling_size_MHz": 56.7, "highest_NQR_line_MHz": 32.6}}}, "ground_state": {"method": "r²SCAN+rVV10", "program": "dft", "energy_above_hull_meV_per_atom": 38, "magnetic_order": "none"}, "notes_on_the_results": {"notes": ["Where the asymmetry is near 1, Vzz's sign and axis say little."]}, "run_times": {"this_property": ["r²SCAN+rVV10 single point with electric field gradients (8 atoms, 135 k-points, 800 eV cutoff): 97 s on 16 vCPUs (Intel Xeon)."]}}